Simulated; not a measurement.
{"series": "SiBrCl2* → SiBrCl* + Cl*, on the clean faces of conductors", "what_changes": "the face", "about": "These values are gathered from the members' own records, and the series may have further members that aren't given here. A pair of members is compared in the methods that have both. The methods disagree on it if two put it in opposite orders, each by more than any stated margin, and it's otherwise too close to tell if one is within that margin. Signs are counted likewise. A percentage is null where the mean size is within the margin. Agreement between methods doesn't show that they're right.", "quantities": [{"quantity": "the reaction's energy, in eV", "methods_and_checks": ["Plane-wave PAW DFT. rev-vdW-DF2 made the structures and vibrations, from starts that learned potentials proposed, and r²SCAN+rVV10, optB88-vdW and RPBE are single points on those structures. optB88-vdW is close kin to rev-vdW-DF2, so their agreement shows little, and RPBE has no dispersion, so it binds large fragments too weakly. A star marks what is adsorbed. Each fragment is alone in its cell on a clean face, where a film that grows is crowded and rough. Energies are electronic, with no zero-point energy unless they say so. Against 9 binding energies of H, O and small molecules on Ru, Rh and Ir, derived from measurements, the mean absolute error was 0.33 eV (29% of the mean size) in rev-vdW-DF2, 0.49 (43%) in r²SCAN+rVV10, 0.33 (29%) in optB88-vdW and 0.29 (25%) in RPBE. In rev-vdW-DF2, all of them were too strong. RPBE's error is mostly that of NH₃ and two alkanes, which it binds too weakly or not at all. In rev-vdW-DF2, 7 differences between them of over 0.2 eV (0.61 on average) were 25% off, and 100% had the right sign. So rev-vdW-DF2 missed our pass mark (0.2 eV and 25%, with differences under 50% off and 85% right in sign). Trends between faces are barely tested. No measured case had a halogen, a precursor or a large ligand, or was on Mo or a compound."], "members": [{"member": "C49-TiSi₂(021)", "rev-vdW-DF2": -0.64, "r²SCAN+rVV10": -0.69, "optB88-vdW": -0.53, "RPBE": -0.51}, {"member": "C54-TiSi₂(111)", "rev-vdW-DF2": 0.08, "r²SCAN+rVV10": 0.08, "optB88-vdW": 0.13, "RPBE": 0.09}, {"member": "C54-TiSi₂(131)", "rev-vdW-DF2": -1.16, "r²SCAN+rVV10": -1.36, "optB88-vdW": -1.16, "RPBE": -1.16}, {"member": "HfSi(210)", "rev-vdW-DF2": -0.37, "r²SCAN+rVV10": -0.32, "optB88-vdW": -0.37, "RPBE": -0.29}, {"member": "Mo₃Si(110)", "rev-vdW-DF2": 0.09, "r²SCAN+rVV10": 0.1, "optB88-vdW": 0.15, "RPBE": 0.16}, {"member": "Mo₅Si₃(110)", "rev-vdW-DF2": -0.84, "r²SCAN+rVV10": -0.89, "optB88-vdW": -0.85, "RPBE": -0.82}, {"member": "NbSi₂(10-12)", "rev-vdW-DF2": -0.31, "r²SCAN+rVV10": -0.41, "optB88-vdW": -0.25, "RPBE": -0.23}, {"member": "ScSi(010)", "rev-vdW-DF2": -1.24, "r²SCAN+rVV10": -1.27, "optB88-vdW": -1.26, "RPBE": -1.16}, {"member": "TaSi₂(10-12)", "rev-vdW-DF2": -0.18, "r²SCAN+rVV10": -0.33, "optB88-vdW": -0.17, "RPBE": -0.22}, {"member": "TiSi(210)", "rev-vdW-DF2": -0.15, "r²SCAN+rVV10": -0.07, "optB88-vdW": -0.16, "RPBE": -0.06}, {"member": "ZrSi₂(021)", "rev-vdW-DF2": -0.7, "r²SCAN+rVV10": -0.75, "optB88-vdW": -0.61, "RPBE": -0.65}, {"member": "hexagonal MoSi₂(10-11)", "rev-vdW-DF2": -0.88, "r²SCAN+rVV10": -1.0, "optB88-vdW": -0.82, "RPBE": -0.56}, {"member": "tetragonal MoSi₂(110)", "rev-vdW-DF2": -0.09, "r²SCAN+rVV10": -0.27, "optB88-vdW": -0.11, "RPBE": -0.23}, {"member": "tetragonal MoSi₂(112)", "rev-vdW-DF2": -0.34, "r²SCAN+rVV10": -0.37, "optB88-vdW": -0.28, "RPBE": -0.16}, {"member": "tetragonal WSi₂(112)", "rev-vdW-DF2": -0.43, "r²SCAN+rVV10": -0.49, "optB88-vdW": -0.36, "RPBE": -0.23}], "agreement": {"margin": 0.05, "all methods but RPBE": {"on_each_member's_sign": {"agree": 15, "disagree": 0}, "on_each_pair's_order": {"agree": 93, "disagree": 3, "too_close_to_tell": 9}}, "all methods": {"on_each_member's_sign": {"agree": 15, "disagree": 0}, "on_each_pair's_order": {"agree": 84, "disagree": 8, "too_close_to_tell": 13}}, "r²SCAN+rVV10 against rev-vdW-DF2": {"on_each_member's_sign": {"agree": 15, "disagree": 0}, "on_each_pair's_order": {"agree": 94, "disagree": 3, "too_close_to_tell": 8}, "mean_difference": -0.0587, "mean_absolute_difference_as_percent_of_the_mean_size": 15.5, "mean_absolute_difference_in_changes_between_members_as_percent_of_their_mean_size": 19.0}, "optB88-vdW against rev-vdW-DF2": {"on_each_member's_sign": {"agree": 15, "disagree": 0}, "on_each_pair's_order": {"agree": 98, "disagree": 0, "too_close_to_tell": 7}, "mean_difference": 0.034, "mean_absolute_difference_as_percent_of_the_mean_size": 8.4, "mean_absolute_difference_in_changes_between_members_as_percent_of_their_mean_size": 10.1}, "RPBE against rev-vdW-DF2": {"on_each_member's_sign": {"agree": 15, "disagree": 0}, "on_each_pair's_order": {"agree": 87, "disagree": 5, "too_close_to_tell": 13}, "mean_difference": 0.0753, "mean_absolute_difference_as_percent_of_the_mean_size": 19.9, "mean_absolute_difference_in_changes_between_members_as_percent_of_their_mean_size": 24.5}}}, {"quantity": "the barrier, as the rise from the reactants to the highest of them, the top and the products, in eV", "methods_and_checks": ["Plane-wave PAW DFT. rev-vdW-DF2 made the structures and vibrations, from starts that learned potentials proposed, and r²SCAN+rVV10, optB88-vdW and RPBE are single points on those structures. optB88-vdW is close kin to rev-vdW-DF2, so their agreement shows little, and RPBE has no dispersion, so it binds large fragments too weakly. A star marks what is adsorbed. Each fragment is alone in its cell on a clean face, where a film that grows is crowded and rough. Energies are electronic, with no zero-point energy unless they say so. Against 15 barriers of small molecules on Ru, Rh, Ir and NiAl, derived from measurements (three are those of functionals that match molecular beams, one of them RPBE), the mean absolute error was 0.41 eV (46% of the mean size) in rev-vdW-DF2, 0.50 (55%) in r²SCAN+rVV10, 0.35 (39%) in optB88-vdW and 0.16 (18%) in RPBE. On average rev-vdW-DF2 put the 7 from the gas 0.56 eV (77%) too low, the 5 splittings on the surface 0.29 eV (31%) too low and the 3 recombinations 0.28 eV (22%) too high. In rev-vdW-DF2, 29 differences between them of over 0.2 eV (0.87 on average) were 58% off, and 86% had the right sign. So rev-vdW-DF2 missed our pass mark (0.2 eV and 25%, with differences under 50% off and 85% right in sign). RPBE met it. Trends between faces are barely tested. No measured case had a halogen, a precursor or a large ligand, or was on Mo or a silicide."], "members": [{"member": "C49-TiSi₂(021)", "note": "On a rigid slab the saddle has no imaginary mode, so its lowest one is left out of the rates. ", "rev-vdW-DF2": 0.36, "r²SCAN+rVV10": 0.58, "optB88-vdW": 0.46, "RPBE": 0.65}, {"member": "C54-TiSi₂(111)", "rev-vdW-DF2": 0.2, "r²SCAN+rVV10": 0.23, "optB88-vdW": 0.21, "RPBE": 0.14}, {"member": "C54-TiSi₂(131)", "rev-vdW-DF2": 0.17, "r²SCAN+rVV10": 0.22, "optB88-vdW": 0.16, "RPBE": 0.17}, {"member": "HfSi(210)", "rev-vdW-DF2": 0.1, "r²SCAN+rVV10": 0.14, "optB88-vdW": 0.08, "RPBE": 0.09}, {"member": "Mo₃Si(110)", "rev-vdW-DF2": 0.33, "r²SCAN+rVV10": 0.41, "optB88-vdW": 0.35, "RPBE": 0.44}, {"member": "Mo₅Si₃(110)", "rev-vdW-DF2": 0.31, "r²SCAN+rVV10": 0.33, "optB88-vdW": 0.32, "RPBE": 0.19}, {"member": "NbSi₂(10-12)", "rev-vdW-DF2": 0.2, "r²SCAN+rVV10": 0.24, "optB88-vdW": 0.23, "RPBE": 0.27}, {"member": "ScSi(010)", "rev-vdW-DF2": 0.08, "r²SCAN+rVV10": 0.09, "optB88-vdW": 0.07, "RPBE": 0.09}, {"member": "TaSi₂(10-12)", "rev-vdW-DF2": 0.13, "r²SCAN+rVV10": 0.09, "optB88-vdW": 0.13, "RPBE": 0.03}, {"member": "TiSi(210)", "rev-vdW-DF2": 0.13, "r²SCAN+rVV10": 0.18, "optB88-vdW": 0.12, "RPBE": 0.13}, {"member": "ZrSi₂(021)", "rev-vdW-DF2": 0.22, "r²SCAN+rVV10": 0.42, "optB88-vdW": 0.29, "RPBE": 0.42}, {"member": "hexagonal MoSi₂(10-11)", "note": "The top moves an atom of the slab by 0.86 Å, so it doesn't simply lie on the face as that was cut.", "rev-vdW-DF2": 0.3, "r²SCAN+rVV10": 0.3, "optB88-vdW": 0.34, "RPBE": 0.55}, {"member": "tetragonal MoSi₂(110)", "rev-vdW-DF2": 0.12, "r²SCAN+rVV10": 0.16, "optB88-vdW": 0.11, "RPBE": 0.12}, {"member": "tetragonal MoSi₂(112)", "note": "The saddle's mode hardly changes the reacting Cl–Si distance, so it's mainly another motion, such as a turn, a slide or an approach to the slab.", "rev-vdW-DF2": 0.16, "r²SCAN+rVV10": 0.23, "optB88-vdW": 0.28, "RPBE": 0.54}, {"member": "tetragonal WSi₂(112)", "rev-vdW-DF2": 0.17, "r²SCAN+rVV10": 0.21, "optB88-vdW": 0.3, "RPBE": 0.54}], "agreement": {"margin": 0.05, "all methods but RPBE": {"on_each_member's_sign": {"agree": 15, "disagree": 0}, "on_each_pair's_order": {"agree": 58, "disagree": 2, "too_close_to_tell": 45}}, "all methods": {"on_each_member's_sign": {"agree": 14, "disagree": 0, "too_close_to_tell": 1}, "on_each_pair's_order": {"agree": 50, "disagree": 11, "too_close_to_tell": 44}}, "r²SCAN+rVV10 against rev-vdW-DF2": {"on_each_member's_sign": {"agree": 15, "disagree": 0}, "on_each_pair's_order": {"agree": 63, "disagree": 2, "too_close_to_tell": 40}, "mean_difference": 0.0567, "mean_absolute_difference_as_percent_of_the_mean_size": 31.2, "mean_absolute_difference_in_changes_between_members_as_percent_of_their_mean_size": 68.2}, "optB88-vdW against rev-vdW-DF2": {"on_each_member's_sign": {"agree": 15, "disagree": 0}, "on_each_pair's_order": {"agree": 60, "disagree": 0, "too_close_to_tell": 45}, "mean_difference": 0.0313, "mean_absolute_difference_as_percent_of_the_mean_size": 19.8, "mean_absolute_difference_in_changes_between_members_as_percent_of_their_mean_size": 54.6}, "RPBE against rev-vdW-DF2": {"on_each_member's_sign": {"agree": 14, "disagree": 0, "too_close_to_tell": 1}, "on_each_pair's_order": {"agree": 51, "disagree": 7, "too_close_to_tell": 47}, "mean_difference": 0.0927, "mean_absolute_difference_as_percent_of_the_mean_size": 66.1, "mean_absolute_difference_in_changes_between_members_as_percent_of_their_mean_size": 186.9}}}]}